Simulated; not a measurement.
{"formula": "CaCeN2", "space_group": "R-3m", "property": "elastic stiffness", "method": {"name": "r²SCAN, from the stresses under strains of about 1% with the atoms relaxed, at 0 K", "program": "dft", "known_error": "In our tests of r²SCAN on semiconductors and insulators without moments, the bulk modulus was typically 6% from the measured one (167 crystals), and the shear modulus 4%, mostly too high (57)."}, "notes": ["The constants are the independent ones, in Voigt's notation, with x along a and y in the plane of a and b.", "The first three moduli are a polycrystal's, as Hill's means of Reuss's and Voigt's bounds, and they give the sound speeds and the Debye temperature. The hydrostatic bulk modulus is a single crystal's, in the limit of zero pressure. The minimum conductivity is Cahill's estimate of what vibrations alone would carry in the same solid fully disordered, at high temperature, and isn't the crystal's.", "An elastically stable crystal can still have unstable vibrations.", "The remaining notes are on the crystal's structure and ground state.", "The gap in r²SCAN is typically 20 to 30% too narrow, by our tests."], "caution": "The crystal's structure or ground state is in some doubt; see the notes after the results.", "values": {"bulk_modulus_GPa": 132, "shear_modulus_GPa": 72.2, "young_modulus_GPa": 183, "poisson_ratio": 0.27, "elastically_stable": true, "elastic_constants_GPa": {"C11": 260, "C12": 95.7, "C13": 68.5, "C33": 214, "C44": 61.5, "C14": -14.8}, "density_g_per_cm3": 5.51, "hydrostatic_bulk_modulus_GPa": 131, "bulk_modulus_bounds_GPa": [131, 133], "shear_modulus_bounds_GPa": [70.0, 74.5], "universal_anisotropy_index": 0.34, "bulk_over_shear_modulus": 1.83, "young_moduli_along_x_y_z_GPa": [209, 209, 187], "linear_compressibilities_along_x_y_z_per_TPa": [2.18, 2.18, 3.29], "longitudinal_sound_speed_km_per_s": 6.44, "transverse_sound_speed_km_per_s": 3.62, "mean_sound_speed_km_per_s": 4.03, "debye_temperature_K": 479, "minimum_lattice_thermal_conductivity_W_per_m_K": 1.2}, "structure": {"cell": {"a": 3.567, "c": 17.087}, "sites": [["Ca", "3a", 0, 0, 0], ["Ce", "3b", 0, 0, 0.5], ["N", "6c", 0, 0, 0.2406]], "relaxed_in": "r²SCAN", "starting_structure": "a calculated one from the Alexandria database"}, "ground_state": {"method": "r²SCAN", "program": "dft", "energy_above_hull_meV_per_atom": 0, "magnetic_order": "none"}, "notes_on_the_results": {"notes": ["The remaining notes are on the crystal's structure and ground state.", "Learned potentials relaxed some other structures of this formula and put them higher, and DFT didn't calculate them, so one may still be lower."]}, "run_times": {"this_property": ["r²SCAN relaxation in a fixed cell for the elastic constants, 4 runs (4 atoms, 256 k-points, 3 steps): 12 to 19 s each on 4 vCPUs (Intel Xeon), summing to 59 s."]}}